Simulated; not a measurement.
{"subject": "Diffusion of Ag along the Σ11 (332)[1-10] symmetric tilt boundary of Cu (fcc)", "series": ["Solutes and the host's own atoms diffusing along the Σ11 (332)[1-10] symmetric tilt boundary of Cu (fcc), in which the moving element changes", "Diffusion of Ag along grain boundaries of Cu (fcc), in which the boundary changes", "Diffusion of Ag along the Σ11 (332)[1-10] symmetric tilt boundary of metals, in which the host changes"], "method": "Plane-wave PAW r²SCAN, at a cutoff of 450 eV, with no spin–orbit coupling, zero-point energy, tunnelling or entropy. The periodic cell has 248 sites and one defect, 10.1 Å from its images. Its size is fixed, as are the atoms at its second boundary, 12.1 Å away. The perfect crystal's cell has 108 sites, and meshes that are about as dense. A learned potential proposed the defect's forms and the hops between them, some of several atoms at once, within about 4.5 Å of the boundary. An optimiser of ours then relaxed on r²SCAN's forces the forms that might be lowest, and the forms and saddles of the lowest routes, aiming at 0.03 eV/Å, on 4 k-points and with a Gaussian smearing of 0.25 eV. Those runs had no spin. It passed by those of the host's hops that the potential, corrected by the case's DFT results, put about 0.3 eV or more under their route's top. Hops in which atoms pass from site to site in a ring round the cell were left out. Each relaxed hop was traced from end to end, in steps that move no atom by more than about 1 Å, so a short one may have no points but its ends and its top. No frequencies were calculated. Each energy is a single point on 21 k-points, with a search for lower electronic states, extrapolated from a smearing of 0.15 eV. There the program solves a few k-points and interpolates to the rest, and the search's trials take a coarser mesh. The other methods are such single points on r²SCAN's deciding structures, on 21 k-points, scaled to their own volume of Cu: PBEsol (360 eV, lengths × 0.9964) and RPBE (360 eV, lengths × 1.0269). Lengths, charges and moments are r²SCAN's. A route is a chain of hops that carries Ag on without end, at least partly along the named direction, and its migration barrier is its highest point over that defect's lowest form. A guest and its vacancy or extra atom travel together, within about half the cell's width, so routes on which they part are left out. Each activation energy counts from the lowest state in its own cell, so where the boundary binds the mover it can have a higher one than the crystal and still carry more. An activation energy adds the cost of forming that defect from the lowest state of Ag in the same cell, with the host's atoms taken from or given to the perfect crystal.", "known_errors": "In random cases without a gap, a second search, twice as hard and on another potential, changed the easiest direction's value by 0.03 eV on average (2% of the mean value), and by over 0.1 eV in 4 of 32, and the other direction's by 0.02 eV on average (1% of the mean value), and by over 0.1 eV in 3 of 32. In tests, mostly of metals' grain boundaries, a new search in a cell of about twice the area changed the easiest direction's value by 0.15 eV on average (8% of the mean value), and by over 0.1 eV in 7 of 12, and the other direction's by 0.13 eV on average (6% of the mean value), and by over 0.1 eV in 3 of 11. One ordered boundary or interface at 0 K isn't a real one, which is more disordered and has many routes.", "lab_check": "This sort missed its lab check, of activation energies in metals. Differences between guests in one metal were off by 0.41 eV, or 148% of their measured size. Differences between metals' self-diffusion were off by 0.50 eV, or 54% of their measured size. Most guests' measurements are of the triple product, which includes segregation, and were compared with the route's top over the guest in the perfect crystal. The median of three of our higher-energy boundaries stood for a polycrystal. Each was taken in its easiest direction, though a real polycrystal needs the harder ones too.", "clean_boundary": {"method": "r²SCAN", "crystal": "fcc", "sigma": 11, "disorientation_deg": 50.48, "energy_J_m2": 0.771, "excess_volume_A": 0.24, "work_of_separation_J_m2": 2.65, "roomiest_hole_radius_A": 2.02, "roomiest_hole_radius_in_the_bulk_A": 1.79, "repeat_in_coincidence_cells": 1, "found_by": "A search of 1,352 trials on interatomic potentials, ranked by the learned PET-MAD, varied the grains' slide, the boundary's number of atoms and its repeat, at the crystal's composition. r²SCAN relaxed the lowest candidates, and this is the lowest of those that ended soundly, or the simplest that ties with it."}, "doubts": ["Some of these results are doubtful; see the notes after them."], "in_the_perfect_crystal": [{"defect": "Ag on a site", "searched": {"PET-MAD": {"starts": 5, "forms": 1}, "r²SCAN": {"forms": 1}}, "forms": [{"form": "A", "Ag": {"neighbours_A": {"Cu": [2.59, 2.59, 2.59, 2.59, 2.59, 2.59, 2.59, 2.59, 2.59, 2.59, 2.59, 2.59]}, "next_atom_beyond_those_A": 3.57, "Voronoi_volume_A3": 12.3, "from_the_nearest_Cu_site_A": 0.0, "Bader_charge_e": -0.17}, "over_the_lowest_form_eV": {"r²SCAN": 0.0}}], "lowest_form_over_the_lowest_state_of_Ag_here_eV": {"r²SCAN": 0.0, "PBEsol": 0.0, "RPBE": 0.0}}, {"defect": "Ag in place of Cu, with one Cu vacancy", "searched": {"PET-MAD": {"starts": 20, "forms": 6, "paths": 13}, "r²SCAN": {"forms": 2, "paths": 2, "further_tops_looked_at": 1}}, "forms": [{"form": "A", "Ag": {"neighbours_A": {"Cu": [2.55, 2.55, 2.55, 2.55, 2.59, 2.59, 2.63, 2.64, 2.64, 2.64, 2.69]}, "next_atom_beyond_those_A": 3.43, "Voronoi_volume_A3": 13.5, "from_the_nearest_Cu_site_A": 0.14, "Bader_charge_e": -0.15}, "emptiest_Cu_site_before_it_was_emptied": {"neighbours_A": {"Cu": [2.53, 2.53, 2.53, 2.53, 2.53, 2.53, 2.53, 2.53, 2.53, 2.53, 2.53, 2.53]}, "next_atom_beyond_those_A": 3.58, "Voronoi_volume_A3": 11.4}, "nearest_atom_to_that_site_now_A": 2.38, "Ag_to_that_A": 2.38, "over_the_lowest_form_eV": {"r²SCAN": 0.0}}, {"form": "B", "Ag": {"neighbours_A": {"Cu": [2.58, 2.59, 2.59, 2.59, 2.59, 2.59, 2.6, 2.6, 2.6, 2.6, 2.6, 2.6]}, "next_atom_beyond_those_A": 3.56, "Voronoi_volume_A3": 12.3, "from_the_nearest_Cu_site_A": 0.02, "Bader_charge_e": -0.17}, "emptiest_Cu_site_before_it_was_emptied": {"neighbours_A": {"Cu": [2.53, 2.53, 2.53, 2.53, 2.53, 2.53, 2.53, 2.53, 2.53, 2.53, 2.53, 2.53]}, "next_atom_beyond_those_A": 3.58, "Voronoi_volume_A3": 11.4}, "nearest_atom_to_that_site_now_A": 2.45, "Ag_to_that_A": 4.36, "over_the_lowest_form_eV": {"r²SCAN": 0.15}}], "lowest_form_over_the_lowest_state_of_Ag_here_eV": {"r²SCAN": 1.0, "PBEsol": 1.11, "RPBE": 0.87}, "main_hops": [{"hop": 1, "between_forms": ["A", "A"], "atoms_that_move_A": [["Ag", 2.24]], "Ag_at_the_top": {"neighbours_A": {"Cu": [2.44, 2.44, 2.44, 2.44, 2.77, 2.77, 2.77, 2.77]}, "next_atom_beyond_those_A": 3.3, "Voronoi_volume_A3": 15.3, "Bader_charge_e": -0.05}, "top_over_its_two_ends_eV": {"r²SCAN": [0.63, 0.63]}, "top_over_the_lowest_form_eV": {"r²SCAN": 0.63}}, {"hop": 2, "between_forms": ["A", "B"], "atoms_that_move_A": [["Cu", 2.43]], "Cu_at_the_top": {"neighbours_A": {"Cu": [2.34, 2.34, 2.34, 2.34]}, "next_atom_beyond_those_A": 2.72, "Voronoi_volume_A3": 14.4, "Bader_charge_e": 0.08}, "top_over_its_two_ends_eV": {"r²SCAN": [0.8, 0.65]}, "top_over_the_lowest_form_eV": {"r²SCAN": 0.8}}], "lowest_route_in_any_direction": {"hops_in_a_repeat": 7, "repeat_A": 2.53, "highest_hop": 2, "migration_barrier_eV": {"r²SCAN": 0.8, "PBEsol": 0.81, "RPBE": 0.69}}}, {"defect": "Ag as an interstitial, or on a site beside an interstitial Cu atom", "not_calculated": "The learned potential put this defect's forms, and any routes that it found, over 1 eV above another's."}], "at_the_boundary": [{"defect": "Ag on a site", "searched": {"PET-MAD": {"starts": 27, "forms": 11}, "r²SCAN": {"forms": 1}}, "forms": [{"form": "A", "Ag": {"height_A": 1.42, "neighbours_A": {"Cu": [2.58, 2.58, 2.59, 2.59, 2.64, 2.64, 2.69, 2.69, 2.78, 2.79, 2.84, 2.93, 3.04]}, "next_atom_beyond_those_A": 3.59, "Voronoi_volume_A3": 13.9, "from_the_nearest_Cu_site_A": 0.12, "Bader_charge_e": -0.12}, "over_the_lowest_form_eV": {"r²SCAN": 0.0}}], "lowest_form_over_the_lowest_state_of_Ag_here_eV": {"r²SCAN": 0.0, "PBEsol": 0.0, "RPBE": 0.0}}, {"defect": "Ag in place of Cu, with one Cu vacancy", "searched": {"PET-MAD": {"starts": 270, "forms": 221, "paths": 344}, "r²SCAN": {"forms": 11, "paths": 9, "further_tops_looked_at": 10}}, "forms": [{"form": "A", "Ag": {"height_A": 0.24, "neighbours_A": {"Cu": [2.67, 2.67, 2.68, 2.71, 2.71, 2.74, 2.75, 2.8, 2.8, 2.95, 2.95, 3.13, 3.2, 3.2]}, "next_atom_beyond_those_A": 3.56, "Voronoi_volume_A3": 15.8, "from_the_nearest_Cu_site_A": 0.9, "Bader_charge_e": -0.02}, "emptiest_Cu_site_before_it_was_emptied": {"height_A": 0.59, "neighbours_A": {"Cu": [2.35, 2.4, 2.42, 2.42, 2.46, 2.46, 2.51, 2.51, 2.53, 2.53]}, "next_atom_beyond_those_A": 3.18, "Voronoi_volume_A3": 11.5}, "nearest_atom_to_that_site_now_A": 1.55, "Ag_to_that_A": 1.55, "over_the_lowest_form_eV": {"r²SCAN": 0.0}}, {"form": "B", "Ag": {"height_A": 0.89, "neighbours_A": {"Cu": [2.42, 2.52, 2.58, 2.58, 2.66, 2.67, 2.7, 2.71, 2.73, 2.77, 2.87]}, "next_atom_beyond_those_A": 3.35, "Voronoi_volume_A3": 13.8, "from_the_nearest_Cu_site_A": 0.2, "Bader_charge_e": -0.13}, "emptiest_Cu_site_before_it_was_emptied": {"height_A": 0.59, "neighbours_A": {"Cu": [2.35, 2.4, 2.42, 2.42, 2.46, 2.46, 2.51, 2.51, 2.53, 2.53]}, "next_atom_beyond_those_A": 3.18, "Voronoi_volume_A3": 11.5}, "nearest_atom_to_that_site_now_A": 1.53, "Ag_to_that_A": 3.3, "host_atoms_well_off_their_sites": 1, "over_the_lowest_form_eV": {"r²SCAN": 0.59}}, {"form": "C", "Ag": {"height_A": 1.28, "neighbours_A": {"Cu": [2.51, 2.52, 2.56, 2.57, 2.62, 2.64, 2.66, 2.67, 2.67, 2.68, 2.73]}, "next_atom_beyond_those_A": 3.37, "Voronoi_volume_A3": 13.4, "from_the_nearest_Cu_site_A": 0.18, "Bader_charge_e": -0.17}, "emptiest_Cu_site_before_it_was_emptied": {"height_A": 0.59, "neighbours_A": {"Cu": [2.35, 2.4, 2.42, 2.42, 2.46, 2.46, 2.51, 2.51, 2.53, 2.53]}, "next_atom_beyond_those_A": 3.18, "Voronoi_volume_A3": 11.5}, "nearest_atom_to_that_site_now_A": 1.68, "Ag_to_that_A": 2.28, "host_atoms_well_off_their_sites": 1, "over_the_lowest_form_eV": {"r²SCAN": 0.66}}, {"form": "D", "Ag": {"height_A": 0.88, "neighbours_A": {"Cu": [2.42, 2.56, 2.59, 2.6, 2.62, 2.64, 2.67, 2.68, 2.76, 2.86]}, "next_atom_beyond_those_A": 3.17, "Voronoi_volume_A3": 14.5, "from_the_nearest_Cu_site_A": 0.22, "Bader_charge_e": -0.11}, "emptiest_Cu_site_before_it_was_emptied": {"height_A": 1.41, "neighbours_A": {"Cu": [2.46, 2.46, 2.46, 2.51, 2.51, 2.53, 2.53, 2.56, 2.58, 2.58, 2.65, 2.65]}, "next_atom_beyond_those_A": 3.53, "Voronoi_volume_A3": 11.5}, "nearest_atom_to_that_site_now_A": 2.26, "Ag_to_that_A": 2.6, "over_the_lowest_form_eV": {"r²SCAN": 1.03}}], "lowest_form_over_the_lowest_state_of_Ag_here_eV": {"r²SCAN": 0.21, "PBEsol": 0.26, "RPBE": 0.17}, "main_hops": [{"hop": 1, "between_forms": ["B", "B"], "atoms_that_move_A": [["Ag", 2.34], ["Cu", 1.74], ["Cu", 1.74]], "Ag_at_the_top": {"height_A": 0.76, "neighbours_A": {"Cu": [2.42, 2.5, 2.51, 2.51, 2.6]}, "next_atom_beyond_those_A": 2.99, "Voronoi_volume_A3": 16.1, "Bader_charge_e": -0.05}, "top_over_its_two_ends_eV": {"r²SCAN": [0.35, 0.35]}, "top_over_the_lowest_form_eV": {"r²SCAN": 0.94}}, {"hop": 2, "between_forms": ["A", "B"], "atoms_that_move_A": [["Cu", 2.5], ["Cu", 0.98]], "Cu_at_the_top": {"height_A": 0.69, "neighbours_A": {"Cu": [2.24, 2.3, 2.31, 2.42, 2.56, 2.59], "Ag": [2.47]}, "next_atom_beyond_those_A": 2.92, "Voronoi_volume_A3": 13.0, "Bader_charge_e": 0.0}, "top_over_its_two_ends_eV": {"r²SCAN": [0.98, 0.39]}, "top_over_the_lowest_form_eV": {"r²SCAN": 0.98}}, {"hop": 3, "between_forms": ["one that isn't listed", "one that isn't listed"], "atoms_that_move_A": [["Cu", 2.45]], "Cu_at_the_top": {"height_A": 0.31, "neighbours_A": {"Cu": [2.39, 2.43, 2.45, 2.5, 2.56, 2.69, 2.93], "Ag": [2.82]}, "next_atom_beyond_those_A": 3.12, "Voronoi_volume_A3": 15.5, "Bader_charge_e": 0.08}, "top_over_the_lowest_form_eV": {"r²SCAN": 1.67}}, {"hop": 4, "between_forms": ["C", "D"], "atoms_that_move_A": [["Ag", 2.5], ["Cu", 1.93]], "Ag_at_the_top": {"height_A": 1.38, "neighbours_A": {"Cu": [2.44, 2.44, 2.48, 2.51, 2.59, 2.64, 2.69, 2.79, 3.04]}, "next_atom_beyond_those_A": 3.31, "Voronoi_volume_A3": 15.3, "Bader_charge_e": -0.11}, "top_over_its_two_ends_eV": {"r²SCAN": [1.08, 0.7]}, "top_over_the_lowest_form_eV": {"r²SCAN": 1.73}}], "lowest_route_along_[1-10]": {"hops_in_a_repeat": 3, "repeat_A": {"[1-10]": 2.53, "[11-3]": 0.0}, "highest_hop": 2, "migration_barrier_eV": {"r²SCAN": 0.98, "PBEsol": 1.01, "RPBE": 0.84}}, "lowest_route_along_[11-3]": {"hops_in_a_repeat": 24, "repeat_A": {"[1-10]": 0.0, "[11-3]": 11.86}, "highest_hop": 4, "migration_barrier_eV": {"r²SCAN": 1.73, "PBEsol": 1.81, "RPBE": 1.49}}}, {"defect": "Ag as an interstitial, or on a site beside an interstitial Cu atom", "searched": {"PET-MAD": {"starts": 179, "forms": 43, "paths": 1517}, "r²SCAN": {"forms": 10, "paths": 7, "further_tops_looked_at": 9}}, "forms": [{"form": "A", "Ag": {"height_A": 1.43, "neighbours_A": {"Cu": [2.58, 2.58, 2.59, 2.59, 2.63, 2.64, 2.68, 2.69, 2.81, 2.87, 2.89, 2.9, 3.08]}, "next_atom_beyond_those_A": 3.55, "Voronoi_volume_A3": 14.1, "from_the_nearest_Cu_site_A": 0.11, "Bader_charge_e": -0.11}, "Cu_atom_farthest_off_a_site": {"height_A": 0.47, "neighbours_A": {"Cu": [2.28, 2.28, 2.29, 2.31, 2.31, 2.32, 2.38, 2.38]}, "next_atom_beyond_those_A": 3.23, "Voronoi_volume_A3": 10.8, "from_the_nearest_Cu_site_A": 1.99}, "Ag_to_that_A": 4.05, "host_atoms_well_off_their_sites": 1, "over_the_lowest_form_eV": {"r²SCAN": 0.0}}, {"form": "B", "Ag": {"height_A": 1.44, "neighbours_A": {"Cu": [2.54, 2.55, 2.56, 2.57, 2.58, 2.58, 2.59, 2.6, 2.64, 2.66, 2.69, 2.71]}, "next_atom_beyond_those_A": 3.48, "Voronoi_volume_A3": 12.5, "from_the_nearest_Cu_site_A": 0.06, "Bader_charge_e": -0.19}, "Cu_atom_farthest_off_a_site": {"height_A": 0.47, "neighbours_A": {"Cu": [2.28, 2.29, 2.3, 2.31, 2.31, 2.32, 2.37, 2.4]}, "next_atom_beyond_those_A": 3.16, "Voronoi_volume_A3": 10.8, "from_the_nearest_Cu_site_A": 1.94}, "Ag_to_that_A": 4.35, "host_atoms_well_off_their_sites": 1, "over_the_lowest_form_eV": {"r²SCAN": 0.45}}, {"form": "C", "Ag": {"height_A": 1.11, "neighbours_A": {"Cu": [2.47, 2.49, 2.52, 2.55, 2.58, 2.61, 2.61, 2.65, 2.65, 2.79, 2.81]}, "next_atom_beyond_those_A": 3.24, "Voronoi_volume_A3": 13.3, "from_the_nearest_Cu_site_A": 0.15, "Bader_charge_e": -0.13}, "Cu_atom_farthest_off_a_site": {"height_A": 0.53, "neighbours_A": {"Cu": [2.23, 2.24, 2.29, 2.32, 2.35, 2.41, 2.64, 2.79, 2.85], "Ag": [2.49]}, "next_atom_beyond_those_A": 3.41, "Voronoi_volume_A3": 11.0, "from_the_nearest_Cu_site_A": 1.67}, "Ag_to_that_A": 2.49, "host_atoms_well_off_their_sites": 1, "over_the_lowest_form_eV": {"r²SCAN": 0.45}}, {"form": "D", "Ag": {"height_A": 1.14, "neighbours_A": {"Cu": [2.43, 2.49, 2.49, 2.5, 2.55, 2.64, 2.65, 2.69, 2.71]}, "next_atom_beyond_those_A": 3.28, "Voronoi_volume_A3": 13.9, "from_the_nearest_Cu_site_A": 1.28, "Bader_charge_e": -0.11}, "Cu_atom_farthest_off_a_site": {"height_A": 0.2, "neighbours_A": {"Cu": [2.31, 2.31, 2.31, 2.33, 2.39, 2.53, 2.54], "Ag": [2.49]}, "next_atom_beyond_those_A": 2.96, "Voronoi_volume_A3": 11.8, "from_the_nearest_Cu_site_A": 1.51}, "Ag_to_that_A": 2.49, "host_atoms_well_off_their_sites": 2, "over_the_lowest_form_eV": {"r²SCAN": 0.72}}], "lowest_form_over_the_lowest_state_of_Ag_here_eV": {"r²SCAN": 0.75, "PBEsol": 0.81, "RPBE": 0.67}, "main_hops": [{"hop": 1, "between_forms": ["C", "D"], "atoms_that_move_A": [["Cu", 1.42], ["Ag", 1.14], ["Cu", 0.97]], "Ag_at_the_top": {"height_A": 1.14, "neighbours_A": {"Cu": [2.43, 2.49, 2.49, 2.5, 2.55, 2.64, 2.65, 2.69, 2.71]}, "next_atom_beyond_those_A": 3.28, "Voronoi_volume_A3": 13.9, "Bader_charge_e": -0.11}, "top": "Its higher end, as no barrier was found between the two.", "top_over_its_two_ends_eV": {"r²SCAN": [0.27, 0.0]}, "top_over_the_lowest_form_eV": {"r²SCAN": 0.72}}, {"hop": 2, "between_forms": ["C", "C"], "atoms_that_move_A": [["Cu", 3.42]], "Cu_at_the_top": {"height_A": 0.61, "neighbours_A": {"Cu": [2.14, 2.35, 2.44, 2.44, 2.45, 2.46], "Ag": [2.31]}, "next_atom_beyond_those_A": 2.78, "Voronoi_volume_A3": 11.7, "Bader_charge_e": -0.02}, "top_over_its_two_ends_eV": {"r²SCAN": [0.83, 0.83]}, "top_over_the_lowest_form_eV": {"r²SCAN": 1.28}}, {"hop": 3, "between_forms": ["C", "B"], "atoms_that_move_A": [["Ag", 2.56], ["Cu", 2.46], ["Cu", 2.34], ["Cu", 1.98]], "Ag_at_the_top": {"height_A": 1.41, "neighbours_A": {"Cu": [2.48, 2.49, 2.51, 2.53, 2.56, 2.58, 2.61, 2.72, 2.77, 2.8]}, "next_atom_beyond_those_A": 3.17, "Voronoi_volume_A3": 13.7, "Bader_charge_e": -0.13}, "top_over_its_two_ends_eV": {"r²SCAN": [1.12, 1.12]}, "top_over_the_lowest_form_eV": {"r²SCAN": 1.57}}], "lowest_route_along_[1-10]": {"hops_in_a_repeat": 3, "repeat_A": {"[1-10]": 2.53, "[11-3]": 0.0}, "highest_hop": 2, "migration_barrier_eV": {"r²SCAN": 1.28, "PBEsol": 1.25, "RPBE": 1.09}}, "lowest_route_along_[11-3]": {"hops_in_a_repeat": 22, "repeat_A": {"[1-10]": 0.0, "[11-3]": 11.86}, "highest_hop": 3, "migration_barrier_eV": {"r²SCAN": 1.57, "PBEsol": 1.61, "RPBE": 1.34}}}], "result": {"in the perfect crystal": {"carried_in_r²SCAN_by": "Ag in place of Cu, with one Cu vacancy", "activation_energy_eV": {"r²SCAN": 1.8, "PBEsol": 1.92, "RPBE": 1.56}}, "along [1-10]": {"carried_in_r²SCAN_by": "Ag in place of Cu, with one Cu vacancy", "activation_energy_eV": {"r²SCAN": 1.19, "PBEsol": 1.27, "RPBE": 1.02}}, "along [11-3]": {"carried_in_r²SCAN_by": "Ag in place of Cu, with one Cu vacancy", "activation_energy_eV": {"r²SCAN": 1.95, "PBEsol": 2.07, "RPBE": 1.66}}, "segregation_energy_eV_negative_if_bound": {"r²SCAN": -0.47, "PBEsol": -0.45, "RPBE": -0.39}, "easiest_top_over_the_lowest_state_in_the_perfect_crystal_eV": {"r²SCAN": 0.73, "PBEsol": 0.82, "RPBE": 0.63}, "easiest_direction_less_the_perfect_crystal_eV": {"r²SCAN": -0.61, "PBEsol": -0.65, "RPBE": -0.54}, "agreement": "The methods agree on the sign. In r²SCAN, PBEsol and RPBE the activation energy is lower along the boundary. They span 0.11 eV, or 17% of the largest.", "with_the_segregation_energy_counted": {"about": "That difference plus the segregation energy is the change in the activation energy of the flux of Ag, while it's dilute and in equilibrium with the perfect crystal. A strongly bound one soon fills its sites, and then gains less.", "easiest_direction_less_the_perfect_crystal_eV": {"r²SCAN": -1.07, "PBEsol": -1.1, "RPBE": -0.93}, "agreement": "The methods agree on the sign. In r²SCAN, PBEsol and RPBE that flux has a lower activation energy along the boundary. They span 0.17 eV, or 15% of the largest."}, "log10_rates": {"about": "The common logarithm of (kT/h) exp(−E/kT), per second, with that activation energy as E. The prefactor is assumed, and entropies and correlation are left out, so it may be off by a few powers of ten.", "at_100_C": {"easiest direction": {"r²SCAN": -3.2, "PBEsol": -4.3, "RPBE": -0.9, "spread": 3.4}, "perfect crystal": {"r²SCAN": -11.4, "PBEsol": -13.0, "RPBE": -8.2, "spread": 4.8}}, "at_400_C": {"easiest direction": {"r²SCAN": 4.2, "PBEsol": 3.6, "RPBE": 5.5, "spread": 1.9}, "perfect crystal": {"r²SCAN": -0.3, "PBEsol": -1.2, "RPBE": 1.5, "spread": 2.7}}}}, "structures": {"of": "Ag in place of Cu, with one Cu vacancy, at the boundary, relaxed in r²SCAN", "cell_A": [[10.1135, 0.0, 0.0], [5.0567, 11.8591, 0.0], [0.0, 0.0, 24.1077]], "boundary_at_z_A": 12.05, "symbols": "Cu Cu Cu Cu Cu Cu Cu Cu Cu Cu Cu Cu Cu Cu Cu Cu Cu Cu Cu Cu Cu Cu Cu Cu Cu Cu Cu Cu Cu Cu Cu Cu Cu Cu Cu Cu Cu Cu Cu Cu Cu Cu Cu Cu Cu Cu Cu Cu Cu Cu Cu Cu Cu Cu Cu Cu Cu Cu Cu Cu Cu Cu Cu Cu Cu Cu Cu Cu Cu Cu Cu Cu Cu Cu Cu Cu Cu Cu Cu Cu Cu Cu Cu Cu Cu Cu Cu Cu Cu Cu Cu Cu Cu Cu Cu Cu Cu Cu Cu Cu Cu Cu Cu Cu Cu Cu Cu Cu Cu Cu Cu Cu Cu Cu Cu Cu Cu Cu Cu Cu Cu Cu Cu Cu Cu Cu Cu Cu Cu Cu Cu Cu Cu Cu Cu Cu Cu Cu Cu Cu Cu Cu Cu Cu Cu Cu Cu Cu Cu Cu Cu Cu Cu Cu Cu Cu Cu Cu Cu Cu Cu Cu Cu Cu Cu Cu Cu Cu Cu Cu Cu Cu Cu Cu Cu Cu Cu Cu Cu Cu Cu Cu Cu Cu Cu Cu Cu Cu Cu Cu Cu Cu Cu Cu Cu Cu Cu Cu Cu Cu Cu Cu Cu Cu Cu Cu Cu Cu Cu Cu Cu Cu Cu Cu Cu Cu Cu Cu Cu Cu Cu Cu Cu Cu Cu Cu Cu Cu Cu Cu Cu Cu Cu Cu Cu Cu Cu Cu Cu Cu Cu Cu Cu Cu Cu Cu Ag", "lowest_form_A": [[1.26, 0.14, 0.59], [0.0, 2.31, 0.65], [1.26, 4.42, 1.07], [0.0, 6.72, 1.41], [1.26, 8.96, 1.5], [1.26, 3.03, 22.61], [0.0, 0.79, 22.69], [1.26, 10.34, 23.04], [0.0, 8.24, 23.46], [1.26, 6.07, 23.52], [3.79, 0.14, 0.59], [2.53, 2.31, 0.65], [3.79, 4.42, 1.07], [2.53, 6.72, 1.41], [3.79, 8.96, 1.5], [3.79, 3.03, 22.61], [2.53, 0.79, 22.69], [3.79, 10.34, 23.04], [2.53, 8.24, 23.46], [3.79, 6.07, 23.52], [6.32, 0.14, 0.59], [5.06, 2.31, 0.65], [6.32, 4.42, 1.07], [5.06, 6.72, 1.41], [6.32, 8.96, 1.5], [6.32, 3.03, 22.61], [5.06, 0.79, 22.69], [6.32, 10.34, 23.04], [5.06, 8.24, 23.46], [6.32, 6.07, 23.52], [8.85, 0.14, 0.59], [7.58, 2.31, 0.65], [8.85, 4.42, 1.07], [7.58, 6.72, 1.41], [8.85, 8.96, 1.5], [8.85, 3.03, 22.61], [7.58, 0.79, 22.69], [8.85, 10.34, 23.04], [7.58, 8.24, 23.46], [8.85, 6.07, 23.52], [-0.0, 10.95, 2.37], [1.26, 1.33, 2.7], [0.0, 3.47, 3.0], [1.26, 5.67, 3.31], [0.0, 7.89, 3.59], [1.26, 9.95, 4.19], [0.0, 0.26, 4.61], [1.26, 2.45, 4.93], [0.0, 4.62, 5.24], [1.26, 6.81, 5.55], [0.0, 8.91, 6.05], [1.26, 11.04, 6.51], [0.0, 1.38, 6.85], [1.27, 3.57, 7.18], [0.01, 5.74, 7.5], [1.26, 7.89, 7.92], [-0.01, 9.98, 8.43], [1.26, 0.32, 8.76], [0.01, 2.53, 9.09], [1.26, 4.7, 9.49], [0.03, 6.86, 9.79], [1.26, 8.97, 10.39], [-0.01, 11.13, 10.62], [1.27, 1.52, 11.0], [0.02, 3.63, 11.42], [1.26, 11.69, 12.63], [0.0, 9.51, 12.66], [0.02, 8.35, 14.96], [-0.01, 5.06, 13.46], [1.26, 2.84, 13.54], [-0.01, 0.87, 14.42], [1.26, 10.52, 14.72], [1.26, 6.18, 15.28], [0.0, 3.94, 15.63], [1.26, 1.89, 16.24], [0.0, 11.6, 16.66], [1.26, 9.42, 16.93], [0.0, 7.24, 17.23], [1.26, 5.06, 17.55], [0.0, 2.95, 18.08], [1.26, 0.83, 18.58], [0.0, 10.5, 18.88], [1.26, 8.32, 19.17], [0.0, 6.14, 19.48], [1.26, 4.0, 19.92], [0.0, 1.94, 20.52], [1.26, 11.57, 20.81], [0.0, 9.37, 21.12], [1.26, 7.23, 21.4], [0.0, 5.01, 21.74], [2.53, 10.95, 2.37], [3.79, 1.32, 2.69], [2.53, 3.47, 3.0], [3.79, 5.67, 3.31], [2.53, 7.89, 3.59], [3.79, 9.95, 4.2], [2.52, 0.26, 4.61], [3.79, 2.44, 4.92], [2.53, 4.62, 5.24], [3.79, 6.8, 5.54], [2.53, 8.91, 6.05], [3.8, 11.05, 6.52], [2.52, 1.38, 6.85], [3.8, 3.55, 7.14], [2.52, 5.74, 7.5], [3.78, 7.88, 7.92], [2.54, 9.98, 8.43], [3.78, 0.32, 8.75], [2.52, 2.52, 9.09], [3.79, 4.65, 9.37], [2.5, 6.86, 9.79], [3.79, 8.87, 10.52], [2.54, 11.13, 10.62], [3.79, 1.52, 11.0], [2.51, 3.63, 11.42], [3.76, 5.76, 11.49], [3.79, 11.69, 12.64], [2.52, 9.51, 12.66], [3.82, 7.42, 13.12], [2.53, 5.06, 13.46], [3.8, 2.85, 13.54], [2.53, 0.87, 14.42], [3.78, 10.51, 14.73], [2.5, 8.35, 14.97], [3.78, 6.18, 15.34], [2.53, 3.94, 15.63], [3.79, 1.9, 16.24], [2.53, 11.6, 16.66], [3.78, 9.42, 16.95], [2.52, 7.24, 17.23], [3.79, 5.05, 17.57], [2.53, 2.95, 18.08], [3.79, 0.83, 18.58], [2.52, 10.5, 18.88], [3.79, 8.32, 19.18], [2.53, 6.14, 19.48], [3.79, 3.99, 19.92], [2.52, 1.94, 20.52], [3.79, 11.57, 20.81], [2.53, 9.37, 21.12], [3.79, 7.23, 21.4], [2.53, 5.01, 21.74], [5.06, 10.95, 2.37], [6.32, 1.32, 2.69], [5.06, 3.47, 2.99], [6.32, 5.67, 3.3], [5.06, 7.9, 3.58], [6.32, 9.95, 4.21], [5.05, 0.25, 4.6], [6.32, 2.43, 4.92], [5.06, 4.62, 5.22], [6.32, 6.81, 5.53], [5.06, 8.91, 6.06], [6.32, 11.04, 6.53], [5.06, 1.37, 6.84], [6.32, 3.55, 7.14], [5.06, 5.73, 7.46], [6.32, 7.87, 7.91], [5.06, 9.94, 8.46], [6.32, 0.32, 8.74], [5.06, 2.5, 9.07], [6.32, 4.64, 9.36], [5.04, 6.85, 9.73], [6.32, 8.85, 10.53], [5.06, 11.1, 10.63], [6.32, 1.53, 11.0], [5.05, 3.62, 11.41], [6.32, 5.78, 11.48], [6.32, 11.7, 12.64], [5.05, 9.53, 12.68], [6.32, 7.43, 13.13], [5.05, 5.11, 13.47], [6.32, 2.87, 13.55], [5.06, 0.88, 14.42], [6.32, 10.52, 14.74], [5.05, 8.38, 15.04], [6.32, 6.18, 15.35], [5.06, 3.95, 15.63], [6.32, 1.9, 16.24], [5.05, 11.59, 16.66], [6.32, 9.42, 16.97], [5.05, 7.24, 17.26], [6.32, 5.05, 17.58], [5.06, 2.94, 18.08], [6.32, 0.83, 18.58], [5.05, 10.5, 18.89], [6.32, 8.32, 19.18], [5.06, 6.14, 19.49], [6.32, 3.99, 19.92], [5.06, 1.94, 20.52], [6.32, 11.57, 20.81], [5.06, 9.37, 21.12], [6.32, 7.23, 21.41], [5.06, 5.01, 21.74], [7.58, 10.95, 2.37], [8.85, 1.32, 2.69], [7.58, 3.47, 2.99], [8.85, 5.67, 3.31], [7.59, 7.9, 3.59], [8.85, 9.95, 4.2], [7.59, 0.25, 4.6], [8.85, 2.44, 4.92], [7.58, 4.62, 5.22], [8.85, 6.8, 5.54], [7.59, 8.91, 6.06], [8.84, 11.05, 6.52], [7.59, 1.37, 6.84], [8.85, 3.55, 7.14], [7.59, 5.73, 7.46], [8.86, 7.88, 7.92], [7.58, 9.94, 8.46], [8.86, 0.33, 8.75], [7.59, 2.5, 9.07], [8.85, 4.65, 9.37], [7.59, 6.85, 9.73], [8.85, 8.87, 10.52], [7.58, 11.1, 10.63], [8.86, 1.53, 11.0], [7.59, 3.62, 11.41], [8.87, 5.76, 11.48], [8.85, 11.69, 12.64], [7.58, 9.53, 12.68], [8.81, 7.42, 13.12], [7.58, 5.11, 13.47], [8.85, 2.85, 13.54], [7.58, 0.88, 14.42], [8.86, 10.51, 14.73], [7.59, 8.38, 15.04], [8.86, 6.18, 15.34], [7.58, 3.95, 15.63], [8.85, 1.9, 16.24], [7.59, 11.59, 16.66], [8.86, 9.42, 16.95], [7.59, 7.24, 17.26], [8.85, 5.05, 17.57], [7.58, 2.94, 18.08], [8.85, 0.83, 18.58], [7.59, 10.5, 18.89], [8.85, 8.32, 19.18], [7.58, 6.14, 19.49], [8.85, 3.99, 19.92], [7.58, 1.94, 20.52], [8.85, 11.57, 20.81], [7.59, 9.37, 21.12], [8.85, 7.23, 21.4], [7.58, 5.01, 21.74], [1.26, 7.1, 12.29]], "top_of_the_easiest_route_A": [[1.26, 0.14, 0.59], [0.0, 2.31, 0.65], [1.26, 4.42, 1.07], [0.0, 6.72, 1.41], [1.26, 8.96, 1.5], [1.26, 3.03, 22.61], [0.0, 0.79, 22.69], [1.26, 10.34, 23.04], [0.0, 8.24, 23.46], [1.26, 6.07, 23.52], [3.79, 0.14, 0.59], [2.53, 2.31, 0.65], [3.79, 4.42, 1.07], [2.53, 6.72, 1.41], [3.79, 8.96, 1.5], [3.79, 3.03, 22.61], [2.53, 0.79, 22.69], [3.79, 10.34, 23.04], [2.53, 8.24, 23.46], [3.79, 6.07, 23.52], [6.32, 0.14, 0.59], [5.06, 2.31, 0.65], [6.32, 4.42, 1.07], [5.06, 6.72, 1.41], [6.32, 8.96, 1.5], [6.32, 3.03, 22.61], [5.06, 0.79, 22.69], [6.32, 10.34, 23.04], [5.06, 8.24, 23.46], [6.32, 6.07, 23.52], [8.85, 0.14, 0.59], [7.58, 2.31, 0.65], [8.85, 4.42, 1.07], [7.58, 6.72, 1.41], [8.85, 8.96, 1.5], [8.85, 3.03, 22.61], [7.58, 0.79, 22.69], [8.85, 10.34, 23.04], [7.58, 8.24, 23.46], [8.85, 6.07, 23.52], [-0.0, 10.95, 2.37], [1.26, 1.32, 2.69], [-0.01, 3.47, 2.99], [1.26, 5.66, 3.31], [-0.01, 7.89, 3.58], [1.26, 9.95, 4.19], [-0.01, 0.26, 4.61], [1.25, 2.44, 4.92], [-0.02, 4.62, 5.23], [1.25, 6.8, 5.53], [-0.02, 8.92, 6.02], [1.25, 11.04, 6.52], [-0.01, 1.39, 6.84], [1.25, 3.56, 7.16], [-0.02, 5.74, 7.47], [1.27, 7.9, 7.85], [-0.02, 9.95, 8.45], [1.24, 0.31, 8.74], [-0.03, 2.52, 9.09], [1.23, 4.67, 9.41], [-0.06, 7.02, 9.6], [1.25, 8.95, 10.47], [-0.01, 11.14, 10.62], [1.24, 1.46, 10.96], [-0.08, 3.41, 11.5], [1.28, 11.72, 12.64], [0.01, 9.54, 12.65], [0.03, 8.33, 14.91], [-0.01, 4.98, 13.55], [1.27, 2.8, 13.58], [0.02, 0.85, 14.46], [1.29, 10.5, 14.72], [1.29, 6.16, 15.33], [0.02, 3.92, 15.7], [1.29, 1.88, 16.26], [0.03, 11.6, 16.66], [1.28, 9.4, 16.93], [0.02, 7.24, 17.22], [1.28, 5.06, 17.58], [0.01, 2.94, 18.1], [1.28, 0.82, 18.59], [0.02, 10.49, 18.88], [1.27, 8.31, 19.16], [0.01, 6.14, 19.48], [1.27, 3.99, 19.93], [0.01, 1.94, 20.53], [1.27, 11.56, 20.81], [0.0, 9.37, 21.11], [1.27, 7.23, 21.4], [0.0, 5.01, 21.74], [2.53, 10.95, 2.37], [3.79, 1.32, 2.69], [2.52, 3.47, 2.99], [3.78, 5.66, 3.31], [2.52, 7.89, 3.58], [3.79, 9.95, 4.19], [2.52, 0.25, 4.61], [3.78, 2.43, 4.92], [2.51, 4.62, 5.23], [3.78, 6.8, 5.55], [2.53, 8.92, 6.03], [3.78, 11.04, 6.52], [2.51, 1.37, 6.84], [3.77, 3.55, 7.14], [2.5, 5.73, 7.48], [3.76, 7.86, 7.94], [2.52, 9.96, 8.45], [3.77, 0.32, 8.75], [2.49, 2.51, 9.07], [3.75, 4.65, 9.38], [2.4, 6.84, 9.82], [3.77, 8.84, 10.54], [2.52, 11.1, 10.63], [3.74, 1.55, 10.99], [2.42, 3.64, 11.4], [3.7, 5.76, 11.5], [3.83, 11.73, 12.65], [2.6, 9.59, 12.68], [3.96, 7.44, 13.12], [2.52, 5.02, 13.47], [3.79, 2.84, 13.51], [2.56, 0.86, 14.45], [3.83, 10.51, 14.75], [2.57, 8.36, 14.99], [3.81, 6.17, 15.33], [2.54, 3.93, 15.65], [3.82, 1.89, 16.26], [2.55, 11.59, 16.67], [3.82, 9.41, 16.96], [2.55, 7.24, 17.24], [3.81, 5.05, 17.57], [2.54, 2.94, 18.09], [3.81, 0.83, 18.59], [2.54, 10.49, 18.89], [3.8, 8.31, 19.18], [2.54, 6.14, 19.49], [3.8, 3.99, 19.93], [2.54, 1.94, 20.53], [3.8, 11.56, 20.81], [2.53, 9.37, 21.12], [3.8, 7.23, 21.41], [2.53, 5.01, 21.74], [5.05, 10.96, 2.37], [6.32, 1.32, 2.69], [5.05, 3.47, 2.99], [6.32, 5.66, 3.31], [5.05, 7.89, 3.59], [6.3, 9.95, 4.19], [5.04, 0.25, 4.61], [6.31, 2.43, 4.92], [5.04, 4.62, 5.22], [6.31, 6.8, 5.55], [5.04, 8.9, 6.07], [6.3, 11.04, 6.52], [5.04, 1.37, 6.84], [6.3, 3.55, 7.14], [5.04, 5.72, 7.46], [6.3, 7.86, 7.94], [5.04, 9.93, 8.46], [6.31, 0.32, 8.75], [5.03, 2.51, 9.07], [6.31, 4.65, 9.37], [5.02, 6.83, 9.75], [6.31, 8.85, 10.54], [5.05, 11.08, 10.64], [6.26, 1.54, 10.99], [5.01, 3.64, 11.4], [6.3, 5.76, 11.48], [6.35, 11.71, 12.66], [5.12, 9.56, 12.69], [6.4, 7.43, 13.11], [5.06, 5.1, 13.46], [6.32, 2.86, 13.53], [5.08, 0.89, 14.43], [6.37, 10.51, 14.75], [5.12, 8.38, 15.05], [6.34, 6.17, 15.32], [5.07, 3.94, 15.63], [6.34, 1.9, 16.25], [5.08, 11.58, 16.68], [6.36, 9.41, 16.96], [5.08, 7.23, 17.25], [6.34, 5.05, 17.56], [5.07, 2.94, 18.09], [6.34, 0.83, 18.58], [5.07, 10.49, 18.89], [6.33, 8.31, 19.18], [5.07, 6.14, 19.49], [6.33, 3.99, 19.92], [5.07, 1.94, 20.53], [6.33, 11.56, 20.81], [5.06, 9.36, 21.12], [6.33, 7.22, 21.4], [5.06, 5.01, 21.75], [7.58, 10.95, 2.37], [8.84, 1.33, 2.7], [7.58, 3.47, 3.0], [8.84, 5.66, 3.31], [7.57, 7.89, 3.58], [8.83, 9.95, 4.19], [7.58, 0.26, 4.61], [8.84, 2.44, 4.93], [7.57, 4.62, 5.24], [8.83, 6.8, 5.53], [7.55, 8.92, 6.03], [8.83, 11.04, 6.52], [7.57, 1.38, 6.84], [8.83, 3.57, 7.18], [7.58, 5.73, 7.51], [8.78, 7.91, 7.84], [7.55, 9.96, 8.45], [8.84, 0.31, 8.73], [7.56, 2.53, 9.08], [8.85, 4.7, 9.52], [7.61, 6.86, 9.81], [8.83, 8.93, 10.51], [7.57, 11.1, 10.63], [8.76, 1.46, 10.94], [7.57, 3.62, 11.42], [10.33, 5.68, 11.37], [8.87, 11.72, 12.64], [7.63, 9.52, 12.68], [8.86, 7.27, 12.79], [7.62, 5.11, 13.41], [8.83, 2.82, 13.61], [7.59, 0.86, 14.44], [8.9, 10.52, 14.73], [7.66, 8.36, 14.97], [8.87, 6.18, 15.29], [7.6, 3.95, 15.61], [8.86, 1.88, 16.26], [7.62, 11.59, 16.67], [8.89, 9.4, 16.93], [7.6, 7.24, 17.23], [8.86, 5.06, 17.56], [7.6, 2.95, 18.08], [8.86, 0.82, 18.59], [7.61, 10.49, 18.89], [8.86, 8.31, 19.16], [7.59, 6.14, 19.48], [8.86, 4.0, 19.92], [7.6, 1.94, 20.53], [8.86, 11.56, 20.81], [7.59, 9.36, 21.12], [8.86, 7.23, 21.4], [7.59, 5.01, 21.74], [1.42, 7.32, 12.77]]}, "notes_on_the_results": {"doubts": ["For Ag as an interstitial, or on a site beside an interstitial Cu atom, at the boundary: its highest hop along [11-3] moves 4 atoms at once, by 9.3 Å in all, in a cell only 10.1 Å wide, so its barrier may depend on that width."]}, "run_times": ["search for forms and paths on the learned potential PET-MAD, 19 runs (107 to 249 atoms): 2 to 5,897 s each on 8 vCPUs (AMD EPYC, Intel Xeon).", "search for forms and paths on the learned potential PET-MAD, 2 runs (247 to 249 atoms): 5,686 to 21,448 s each on 16 vCPUs (AMD EPYC).", "force constants on the learned potential PET-MAD, from which DFT's optimiser starts, 20 runs (247 to 249 atoms): 93 to 346 s each on 8 vCPUs (AMD EPYC, Intel Xeon).", "r²SCAN relaxations of forms, paths and saddles in the DFT code, 24 runs (247 to 249 atoms): 13 to 97 s each on one H100.", "r²SCAN single point, with a search for lower electronic states, in the DFT code, 16 runs (247 to 249 atoms): 72 to 82 s each on one H100.", "PBEsol stresses of the perfect crystal, for its lattice, in the DFT code (1 atoms): 4 s on 16 vCPUs (AMD EPYC).", "PBEsol single point, with a search for lower electronic states, in the DFT code, 8 runs (247 to 249 atoms): 37 to 42 s each on one H100.", "RPBE stresses of the perfect crystal, for its lattice, in the DFT code (1 atoms): 5 s on 16 vCPUs (AMD EPYC).", "RPBE single point, with a search for lower electronic states, in the DFT code, 8 runs (247 to 249 atoms): 41 to 47 s each on one H100.", "r²SCAN single point, with a search for lower electronic states, in the DFT code, 6 runs (107 to 248 atoms): 30 to 76 s each on one H200.", "PBEsol single point, with a search for lower electronic states, in the DFT code (248 atoms): 39 s on one H200.", "RPBE single point, with a search for lower electronic states, in the DFT code (248 atoms): 40 s on one H200.", "r²SCAN relaxations of forms, paths and saddles in the DFT code, 5 runs (107 to 108 atoms): 112 to 217 s each on 8 vCPUs (AMD EPYC).", "PBEsol single point, with a search for lower electronic states, in the DFT code, 4 runs (107 to 108 atoms): 311 to 349 s each on 8 vCPUs (AMD EPYC).", "RPBE single point, with a search for lower electronic states, in the DFT code, 4 runs (107 to 108 atoms): 305 to 349 s each on 8 vCPUs (AMD EPYC).", "r²SCAN single point, with a search for lower electronic states, in the DFT code (108 atoms): 371 s on 16 vCPUs (AMD EPYC)."]}